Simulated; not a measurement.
{"formula": "Cr3Nb6O11", "space_group": "P-3m1", "property": "Bader charges", "method": {"name": "r²SCAN+U (U = 1 eV on Cr), with Bader's analysis of the density", "program": "our DFT code", "known_error": "In our tests on over 100 crystals, our DFT code's and VASP's mean charges of an element differed by 0.01 e in the median, and by about 0.3 e at most, in perchlorates, where our DFT code's match a calculation with all the electrons."}, "notes": ["Sites are numbered by element in the order of the structure's list, and are given only where an element's atoms differ by 0.05 e or more.", "A Bader charge is not an oxidation state: in a salt it's usually smaller, and in an alloy it also counts how the atoms share the space.", "Our own script averages the atoms' charges, and gives any maximum of the density on a bond between two like atoms of a non-metal or metalloid to those atoms.", "Electrons between the atoms, as in an electride, count as an atom's unless the density has a maximum there.", "The remaining notes are on the crystal's structure and ground state.", "r²SCAN+U can choose the wrong magnetic order, or give one to a crystal that really has none."], "caution": "The crystal's structure or ground state is in some doubt; see the notes after the results.", "values": {"mean_charges_e": {"Cr": 1.59, "Nb": 1.63, "O": -1.32}, "charges_of_unlike_sites_e": {"Cr1": 1.83, "Cr2": 1.46}, "mean_basin_volumes_Å3": {"Cr": 10.8, "Nb": 12.1, "O": 12.4}}, "structure": {"cell": {"a": 6.118, "c": 7.433}, "sites": [["Cr", "1a", 0, 0, 0], ["Cr", "2d", "1/3", "2/3", 0.0659], ["Nb", "6i", 0.1536, 0.8464, 0.6497], ["O", "2d", "1/3", "2/3", 0.8037], ["O", "3f", 0.5, 0, 0.5], ["O", "6i", 0.1486, 0.8514, 0.1654]], "relaxed_in": "r²SCAN+U (U = 1 eV on Cr)", "starting_structure": "a guess, made by putting other elements into another crystal's structure, and relaxing or resizing it with learned potentials"}, "ground_state": {"method": "r²SCAN+U", "program": "our DFT code", "energy_above_hull_meV_per_atom": 90, "magnetic_order": "ferrimagnetic", "kind_of_order_is_decided_in_this_method": false}, "notes_on_the_results": {"notes": ["The remaining notes are on the crystal's structure and ground state.", "The lowest calculated mixture of competing phases rests on the fitted energy of Cr, with which that metal's compounds are usually off by 0.1 eV for each of its atoms, and seldom by over 0.3. Alloys and other metal-rich compounds of Cr are left out in r²SCAN+U, and one of them might lower the mixture.", "The magnetic order is undecided, since the lowest states are too close to rank with confidence.", "The crystal comes out as a metal with its U, which suits insulators: a U favours moments, and an order of charges or orbitals that would open a gap can be missed."]}, "run_times": {"this_property": ["Our DFT code, r²SCAN+U single point with Bader charges (20 atoms, 486 k-points, spin-polarised): 52 s on 16 vCPUs (AMD EPYC)."]}}